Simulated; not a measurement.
{"what": "Modifying a surface, as before an etch: added H, on bare TiN(100)", "coverage": "8 H atoms in the cell, which is 11.2 per nm², or 1 for each (1×1) cell of the unreconstructed face", "series": "The coverage changes, through 1, 2, 4, 6, 8, 12 and 16 in the cell.", "method": "Plane-wave PAW DFT in our DFT code, with a smooth cutoff centred on 570 eV, a shifted 4×4 mesh, a dipole correction, and Gaussian smearing of 0.2 eV, extrapolated to zero. Slabs and gases were relaxed in r²SCAN+rVV10. RPBE and rev-vdW-DF2 are single points on the r²SCAN+rVV10 structures and lattice, and of those only rev-vdW-DF2 has dispersion. The cell keeps the untreated lattice, so a modified layer can be strained. Energies have no zero-point, thermal or spin–orbit terms, and none is a barrier. Each slab's energy had a search for lower electronic states, spin-polarised ones included. Each gas is the lowest of a few shapes, in each functional's own lowest spin, which needn't be the measured ground state.", "starting_surface": "Ti₃₂N₃₂, over 71.4 Å². The slab was cut from the bulk crystal, with 4 atomic layers. The lowest 2 are held at the bulk's places.", "search": "Basin hopping with short anneals, on the learned potentials PET-MAD-XS and PET-MAD-S (1.6), which have no spin, tried 11,277 structures, with the added atoms on the surface, in its bonds and beneath it. From the lowest, 200 more were tried on another learned potential. The lowest structures on like materials and with other added elements were also tried here, first on a learned potential. The surface's own atoms could move, but none was added or lost. A structure didn't count if a molecule had come off (but for a hydride that hydrogen bonds hold), if two like added atoms had bonded, if one lay among the held atoms, or if it stood over 6 Å above the starting top. DFT calculated 20 of them and relaxed 11, with PET-MAD-S choosing the optimiser's steps. DFT ranked them without spin, apart from the few that had a search for lower states. The lowest in this cell needn't be the real surface's form, nor one that it can reach.", "known_errors": "This surface's values haven't been checked against measurements. On elemental metals, r²SCAN+rVV10 overbound 14 measured adatoms by a mean 12% of their bonds (0.41 eV), and RPBE erred by 5%. Against nine measured enthalpies of reactions among main-group gases, the bare electronic energies were off by a mean 2% (0.16 eV) in r²SCAN+rVV10, 8% in RPBE, 5% in rev-vdW-DF2 and 2% in HSE06. Against four of tungsten's fluorides, which also lack spin–orbit coupling, r²SCAN+rVV10 overbound by a mean 7% (0.9 eV). Removal energies haven't been checked against measurements, and aren't etch rates. They can jump by several eV between coverages, with how well the hole heals. Of about 1,600 whose remaining atoms another calculation also reached, a fifth were over 10% lower with the rest in its lowest known form. RPBE's removal energies can be far below the others'. In one test each on Si, TiN and HfO₂, relaxing the slabs in RPBE at its own volume raised them by 1, 5 and 19% (up to 0.65 eV), which closed under a fifth of that difference. A second search, twice as hard and from another seed, ended over 0.05 eV a cell above or below the first in 3 of 78 plain overlayers, and in 33 of 76 rebuilt layers. Those 33 differed by a median 3% of the mean reaction energy (0.04 eV), and four by over 10%. On the same structures and one k-point, VASP differed from our DFT code by a mean 0.7% in both 173 reaction energies (0.01 eV) and 100 removal energies (0.03 eV). Lower structures can still have been missed. A rebuilt layer's shift of levels depends on the structure that its search ended in, which all the methods share. In 76 such layers a second search moved it by a mean 22% (0.24 eV) in r²SCAN+rVV10, and by up to 2 eV, with a change of sign. It moved 78 plain overlayers' shifts by a mean 4%, and seven of those by 0.05 to 0.5 eV. We relaxed six structures on this face again in r²SCAN+rVV10, on a slab with two more free layers. That raised their mean reaction energies by 1 to 5% (0.05 to 0.13 eV), and moved their changes of the work function by at most 4%.", "lowest_structure_in_r²SCAN+rVV10": "Back bonds broken in the cell: 7. Added atoms that lie beneath a neighbour, other than H on N, O or a halogen: 0. Formed, and still on the surface: 1 NH₃ (1 bonded to an atom of the surface).", "reaction_energies_eV (negative is downhill)": [{"reaction": "1/2 H₂(g) → H(surface)", "mean_from_the_starting_surface": {"r²SCAN+rVV10": 0.06, "RPBE": 0.13, "rev-vdW-DF2": 0.08}, "methods_on_its_sign": "they agree", "mean_from_6_to_8_in_the_cell": {"r²SCAN+rVV10": 0.17, "RPBE": 0.17, "rev-vdW-DF2": 0.14}}, {"reaction": "H(g) → H(surface)", "mean_from_the_starting_surface": {"r²SCAN+rVV10": -2.28, "RPBE": -2.16, "rev-vdW-DF2": -2.35}, "methods_on_its_sign": "they agree"}], "taking_off_an_atom": {"about": "The energy to take one atom of the surface into the gas, alone or with ligands from within 5 Å. PET-MAD-S ranked up to 12 unlike atoms that have enough within that reach, mostly with only their own and the nearest others, and DFT relaxed what the easiest of those left behind. That had no further search, so each value is an upper bound on its reaction's energy in this cell. A lone atom was taken from a modified site. Bonds and moves are net changes, since a like atom can drop into the hole. Only these products were tried.", "from_this_surface": [{"leaves_as": "TiH(g)", "its_unpaired_electrons_in_r²SCAN+rVV10": 3, "energy_eV": {"r²SCAN+rVV10": 7.5, "RPBE": 6.64, "rev-vdW-DF2": 7.85}, "methods_on_the_sign": "they agree", "bonds_cut": {"Ti–N": 4, "Ti–H": 1}, "its_ligands": "It had 1 of its 1 ligand already.", "atoms_tried": 7, "largest_move_of_the_rest_Å": 0.23}, {"leaves_as": "NH₃(g)", "its_unpaired_electrons_in_r²SCAN+rVV10": 0, "energy_eV": {"r²SCAN+rVV10": 1.19, "RPBE": 0.55, "rev-vdW-DF2": 1.08}, "methods_on_the_sign": "they agree", "bonds_cut": {"Ti–N": 1}, "its_ligands": "It had 3 of its 3 ligands already.", "atoms_tried": 8, "largest_move_of_the_rest_Å": 0.31}], "from_the_starting_surface": [{"leaves_as": "Ti(g)", "its_unpaired_electrons_in_r²SCAN+rVV10": 4, "energy_eV": {"r²SCAN+rVV10": 8.52, "RPBE": 8.07, "rev-vdW-DF2": 9.17}, "methods_on_the_sign": "they agree", "bonds_cut": {"Ti–N": 5}, "atoms_tried": 1, "largest_move_of_the_rest_Å": 0.13}]}, "the_modified_layer": {"about": "All in r²SCAN+rVV10, as means over each group. For the surface's own atoms, two numbers are the values before and after the modification. Bonds are judged by distance. A back bond joins two of the starting surface's atoms, other than H and terminal groups, and counts as broken once it's 25% longer or another atom has gone into it. ICOHP (more negative for a stronger covalent bond, and not a bond energy) and the bond order ICOBI come from our DFT code's own, still provisional projection, and compare only between bonds of the same elements. Bader's charges are left out where their basins are in doubt. Löwdin's depend on the projection, and show only trends.", "added_atoms": [{"atoms": "5 H, bonded to 1 N", "height_over_those_Å": 0.44, "Bader_charge_e": 0.38, "Löwdin_charge_e": 0.31, "H–N": {"length_Å": 1.019, "ICOHP_eV": -8.92, "ICOBI": 0.86}}, {"atoms": "1 H, bonded to 5 Ti", "height_over_those_Å": 0.32, "Bader_charge_e": -0.74, "Löwdin_charge_e": -0.31, "H–Ti": {"length_Å": 2.18, "range_Å": [2.01, 2.38], "ICOHP_eV": -1.04, "ICOBI": 0.15}}, {"atoms": "1 H, bonded to 4 Ti", "height_over_those_Å": 0.35, "Bader_charge_e": -0.7, "Löwdin_charge_e": -0.31, "H–Ti": {"length_Å": 2.131, "range_Å": [1.96, 2.36], "ICOHP_eV": -1.17, "ICOBI": 0.17}}, {"atoms": "1 H, bonded to 1 Ti", "height_over_those_Å": 1.78, "Bader_charge_e": -0.59, "Löwdin_charge_e": -0.4, "H–Ti": {"length_Å": 1.835, "ICOHP_eV": -2.92, "ICOBI": 0.57}}], "lowest_and_highest_added_atom_over_the_starting_top_Å": [-0.24, 2.63], "mean_distance_to_the_nearest_like_added_atom_Å": {"H": 1.84}, "the_surface's_atoms": [{"atoms": "1 N, bonded to 2 H of the added atoms", "rise_Å": 1.39, "Bader_charge_e": [-1.78, -1.38], "change_of_Löwdin_charge_e": 0.04, "back_bonds_an_atom": {"before": 5.0, "kept": 2.0, "broken": 3.0}, "kept_back_bonds": {"to": "Ti", "length_Å": [2.118, 2.165], "ICOHP_eV": [-3.39, -3.21], "ICOBI": [0.55, 0.503]}}, {"atoms": "1 lifted N, bonded to 3 H of the added atoms", "rise_Å": 2.16, "Bader_charge_e": [-1.78, -1.17], "change_of_Löwdin_charge_e": 0.19, "back_bonds_an_atom": {"before": 5.0, "kept": 1.0, "broken": 4.0}, "kept_back_bonds": {"to": "Ti", "length_Å": [2.119, 2.252], "ICOHP_eV": [-3.38, -2.53], "ICOBI": [0.55, 0.344]}}, {"atoms": "6 Ti, bonded to 1 H of the added atoms", "rise_Å": 0.01, "Bader_charge_e": [1.82, 1.72], "change_of_Löwdin_charge_e": -0.1, "back_bonds_an_atom": {"before": 5.3, "kept": 4.5, "broken": 0.8}, "kept_back_bonds": {"to": "N", "length_Å": [2.096, 2.087], "ICOHP_eV": [-3.38, -3.47], "ICOBI": [0.525, 0.532]}}, {"atoms": "2 Ti, bonded to 2 H of the added atoms", "rise_Å": 0.11, "Bader_charge_e": [1.84, 1.77], "change_of_Löwdin_charge_e": -0.08, "back_bonds_an_atom": {"before": 5.0, "kept": 4.0, "broken": 1.0}, "kept_back_bonds": {"to": "N", "length_Å": [2.085, 2.075], "ICOHP_eV": [-3.56, -3.67], "ICOBI": [0.586, 0.591]}}], "broken_back_bonds_in_the_cell": 7}, "levels_eV": {"work_function_before_and_after": {"r²SCAN+rVV10": [2.8, 2.54], "RPBE": [2.63, 2.43], "rev-vdW-DF2": [3.19, 2.88]}, "its_change": {"r²SCAN+rVV10": -0.26, "RPBE": -0.2, "rev-vdW-DF2": -0.31}}, "other_structures": {"others_that_r²SCAN+rVV10_relaxed_to_within_0.01_to_0.2_eV_a_cell": 5, "some_with_other_sites_or_bonds (which needn't be the next lowest)": [{"r²SCAN+rVV10_energy_above_this_one_eV_a_cell": 0.07, "added_atoms": "4 H bonded to 1 Ti; 3 H bonded to 1 N; 1 H bonded to 5 Ti. Broken bonds of the surface's own: 4."}, {"r²SCAN+rVV10_energy_above_this_one_eV_a_cell": 2.0, "added_atoms": "4 H bonded to 1 N and 1 Ti; 4 H bonded to 1 Ti. Broken bonds of the surface's own: 0."}]}, "structure": {"about": "Relaxed in r²SCAN+rVV10, in Cartesian Å, and without its 32 deepest atoms.", "cell": [[8.449, 0.0, 0.0], [0.0, 8.449, 0.0], [0.0, 0.0, 26.0]], "added": ["H 5.90 2.89 11.02", "H 7.07 1.74 10.98", "H 5.49 1.32 10.65", "H 7.92 6.84 10.42", "H 6.66 7.89 10.31", "H 4.53 0.01 10.13", "H 0.19 6.15 8.16", "H 6.16 0.20 8.14"], "others": ["N 6.21 2.05 10.54", "N 7.37 7.40 9.77", "N 2.06 8.41 8.40", "N 6.37 4.29 8.40", "N 2.11 4.23 8.40", "N 8.43 2.06 8.39", "N 4.27 6.34 8.36", "Ti 4.07 0.04 8.36", "N 4.20 2.14 8.35", "Ti 0.07 0.07 8.31", "Ti 6.26 6.26 8.31", "Ti 6.30 2.28 8.30", "Ti 2.12 2.13 8.23", "Ti 4.19 4.21 8.21", "Ti 2.24 6.29 8.21", "Ti 0.04 4.09 8.21", "N 4.22 0.01 6.25", "N 0.00 0.01 6.25", "N 6.33 6.33 6.25", "N 2.11 2.11 6.24", "N 6.33 2.12 6.24", "N 4.23 4.23 6.23", "N 2.12 6.33 6.23", "N 0.01 4.22 6.23", "Ti 8.41 2.09 6.22", "Ti 6.36 4.24 6.22", "Ti 4.24 6.39 6.22", "Ti 2.10 8.43 6.21", "Ti 4.25 2.07 6.21", "Ti 6.35 8.44 6.20", "Ti 2.10 4.23 6.19", "Ti 8.42 6.36 6.17"]}, "run_times": ["r²SCAN+rVV10 relaxation of the starting surface in our DFT code, with other functionals' single points (64 atoms): 906 s on 16 vCPUs (AMD EPYC).", "r²SCAN+rVV10 relaxations of a gas in our DFT code, with other functionals' single points, 5 runs (1 to 4 atoms): 29 to 7,010 s each on 8 vCPUs (AMD EPYC, Intel Xeon).", "relaxations with the treatment undone, on the learned potential PET-MAD-S (1.6): 21 s on 32 vCPUs (Intel Xeon 6975P-C).", "r²SCAN+rVV10 relaxations of the surfaces that products leave behind, in our DFT code, with other functionals' single points, 2 runs (63 to 68 atoms): 399 to 1,975 s each on 32 vCPUs (AMD EPYC, AMD EPYC 9755).", "basin hopping on the learned potentials PET-MAD-XS and PET-MAD-S (1.6), 2 runs (72 atoms): 1,106 to 1,134 s each on 16 vCPUs (AMD EPYC).", "random changes to structures, with no calculation: 8 s on 4 vCPUs (AMD EPYC).", "relaxations with a learned potential, and not DFT, 3 runs (72 atoms): 1 to 26 s each on one shared H100.", "r²SCAN+rVV10 relaxations of a coverage's candidates in our DFT code, with other functionals' single points (72 atoms): 4,528 s on 32 vCPUs (AMD EPYC 9755).", "a look for atoms to remove, on the learned potential PET-MAD-S (1.6): 43 s on 32 vCPUs (AMD EPYC 9755)."]}